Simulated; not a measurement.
{"formula": "Mg5Se4S", "space_group": "Immm", "property": "point defect", "of": {"defect": "interstitial H"}, "method": {"name": "DD-RSH-CAM supercell at one k-point, with the atoms held where r²SCAN left them after a search in PBEsol, and corrected for its size", "program": "VASP 6.6.1, with our DFT code for the band gap and the permittivities, and pydefect 0.10.1 for the correction"}, "notes": ["Charges from +1 to −1 were calculated, in a supercell of 60 atoms whose images lie 11.5 Å apart. There, at one mean-value k-point, away from Γ, VASP relaxed eleven defect structures with PBEsol, and then, with r²SCAN, the best at each charge that the defect held. A relaxation stops, often at its first step in the second functional, once it is predicted to gain under 4 meV more in the first or 8 meV in the second, and that gain is counted. One that runs out of steps may have up to 50 meV left. The size correction (after Kumagai and Oba) uses a static permittivity of 16.7 to 18.6 by axis.", "VASP then ran DD-RSH-CAM on four of the defect's structures and on the perfect cell, with the atoms held. Those are the states that were stable in r²SCAN or might become so, and the hybrid hasn't tested any other charge. The valence-band top is the perfect cell's highest level, moved by r²SCAN's step from its k-point to the true top, and the gap of 3.1 eV is DD-RSH-CAM's by our DFT code. DD-RSH-CAM's share of exact exchange falls from 100% at short range to 18% at long range, which is the inverse of the crystal's electronic permittivity, and is half way between at 0.4 Å.", "Only its likeliest places were calculated, so a lower one may have been missed. Only the nearest neighbours are listed, so longer bonds may be left out.", "The remaining notes are on the crystal's structure and ground state.", "The gap in r²SCAN is typically 20 to 30% too narrow, by our tests."], "caution": "Some of these results are doubtful; see the notes after them.", "structure": {"cell": {"a": 3.83, "b": 5.422, "c": 19.167}, "sites": [["Mg", "2a", 0, 0, 0], ["Mg", "4i", 0, 0, 0.2016], ["Mg", "4i", 0, 0, 0.4055], ["Se", "4j", 0.5, 0, 0.0991], ["Se", "4j", 0.5, 0, 0.302], ["S", "2d", 0.5, 0, 0.5]], "relaxed_in": "r²SCAN", "starting_structure": "a calculated one from the Alexandria database"}, "values": {"host_band_gap_eV": 3.15, "stable_charges": null, "transition_levels": [{"charges": "+1/-1", "above_valence_band_eV": null, "below_conduction_band_eV": null}]}, "ground_state": {"method": "r²SCAN", "program": "our DFT code", "energy_above_hull_meV_per_atom": 17, "magnetic_order": "none"}, "notes_on_the_results": {"notes": ["As the Fermi level rises through the gap, the defect's charge seems to go from +1 to −1. (+1/−1) isn't settled: at a charge of 0, the study in r²SCAN, with self-interaction taken out, traps its electron, and the hybrid binds it less than that study does, and by under 0.6 eV if at all, on a structure from that study. Whatever that state's energy, the charges +1 and −1 cross 2.51 eV above the valence-band top and 0.64 eV below the conduction-band bottom, so the donor level is at least that deep. The charge of −1 may not be stable at all, since the state at a charge of 0 may lie lower.", "Counting from the valence-band top, the study from r²SCAN's energies, in HSE06's gap of 2.7 eV, has (+1/0) at 1.99 eV; (0/−1) unsettled at 2.31 eV. That puts (+1/0) 0.71 eV below HSE06's conduction-band bottom. That study's energy at a charge of 0 isn't plain r²SCAN's, whose self-interaction tends to spread a carrier. The trapped electron's energy is taken from its orbital, as calculated in the same structure without that carrier. Not all of that study's levels are settled.", "At a charge of +1, it has 1 S at 1.37 Å. At a charge of −1, it has 3 Mg at 1.91 to 1.98 Å.", "With self-interaction taken out, the study in r²SCAN traps an electron 0.71 eV from the conduction-band bottom, at a charge of 0. Methods can differ by half an eV or more on such a carrier, even on one structure.", "These further numbers aren't settled. A state at a charge of 0 isn't counted, since a carrier is bound less than in r²SCAN with its self-interaction taken out. If it is counted, then by DD-RSH-CAM's own states, at +1, 0 and −1, the metastable (+1/0) lies 0.20 eV below the conduction-band bottom."], "on_the_method": {"known_error": "This sort of defect wasn't checked systematically, but donors' levels deeper than 0.1 eV were 0.4 eV from measured ones on average, and anion vacancies' 0.2 eV."}}, "run_times": {"this_property": ["Our DFT code, r²SCAN DFPT permittivity and Born charges with their ground state (10 atoms, 80 k-points, further k-points of its own for the field's response): 18 s on 16 vCPUs (AMD EPYC).", "Our DFT code, RPA@r²SCAN dielectric matrix at one q-point with its ground state (10 atoms, 9 k-points, 830 empty bands, 150 eV screening cutoff): 24 s on 16 vCPUs (AMD EPYC).", "Our DFT code, DD-RSH-CAM single point (10 atoms, 64 k-points): 58 s on 16 vCPUs (AMD EPYC).", "Our DFT code, DD-RSH-CAM's screened stand-in single point with band energies (10 atoms, 64 k-points, bands at 1 k-point): 81 s on 16 vCPUs (AMD EPYC).", "Our DFT code, r²SCAN single point (10 atoms, 48 k-points): 8 s on 4 vCPUs (AMD EPYC).", "Our DFT code, HSE06 single point with band energies (10 atoms, 64 k-points, bands at 1 k-point): 61 s on 16 vCPUs (AMD EPYC).", "Our DFT code, r²SCAN single point with band energies (10 atoms, 144 k-points, bands at 4 k-points): 11 s on 4 vCPUs (AMD EPYC).", "Our DFT code, r²SCAN DFPT Γ-point phonons, permittivity and Born charges with their ground state (10 atoms, 80 k-points, further k-points of its own for the field's response): 34 s on 16 vCPUs (AMD EPYC).", "pydefect, finite-size charge corrections, 20 runs: 2 to 3 s each on 4 vCPUs, summing to 46 s.", "Its runs, timed or not, include those on the perfect crystal, and the semilocal search for the defect's structures."]}}